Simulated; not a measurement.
{"formula": "LuTaO4", "space_group": "P2/c", "property": "barrier to an ion's migration", "of": {"ion": "Lu", "charge": 3, "mechanism": "vacancy", "path": "the easiest"}, "method": {"name": "r²SCAN in a supercell, on paths from nudged elastic bands in the learned potential PET-MAD", "program": "The DFT code, with UPET 0.3.1 and ASE 3.30 for the paths"}, "notes": ["The barrier is the least energy, above the lowest form of one isolated vacancy, at which the hops that were found join into an endless path. The energy to make the vacancy, its binding to other defects, and zero-point motion are left out.", "The potential's own values and the size corrections come from structures that the learned potential PET-MAD relaxed and DFT didn't. The potential was trained on r²SCAN, and has no notion of charge.", "Each energy has its own size correction, for the strain between the defect and its periodic copies, which the potential finds in a cell of 288 atoms. By a sum over point charges, the charge's interaction with its copies makes the barrier too high by about 2.6 eV divided by the static permittivity, which wasn't calculated.", "Fixed settings of the search for hops, unless a run says otherwise: BFGS relaxes the defect's forms to 0.015 eV/Å or for 150 steps, whichever comes first. A band starts with 5 to 9 images between its ends, and has springs of 1 eV/Å² and the improved tangent. FIRE moves it to 0.3 eV/Å or for 25 steps, and then, with its top image climbing and looser limits for the others, to 0.04 eV/Å or for 80 steps. A band that passes a resting place is split there. A top image that hasn't settled is then moved on its own, by BFGS. A hop is given up if its ends relax to other places, if over 0.12 eV/Å is left on its top image, or if an atom jumps over 2.2 Å between images. In a larger cell BFGS relaxes each form and saddle to 0.01 eV/Å or for 110 steps, with a saddle kept from moving along its band. Any band still running 120 minutes into the search is stopped, and so is any relaxation at 180 minutes.", "Fixed settings of DFT's correction of a hop: it takes up to 10 quasi-Newton steps, which start from the potential's force constants and move no atom over 0.2 Å. They end once the next is predicted to change the energy by under 0.02 eV, or 0.06 after the last that is allowed, and that change is added. A saddle whose first forces reach 0.15 eV/Å (rms) is also tested by a step off it, if any step is left.", "The values leave out spin–orbit coupling.", "The remaining notes are on the crystal's structure and ground state.", "In a wide-gap oxide of Ti, V, Nb, Ta, Mo or W, the gap in r²SCAN is typically 0 to 15% below the measured edge of absorption, by our tests.", "With spin–orbit coupling a gap in r²SCAN is usually too narrow, so it needn't be nearer the real one than the gap without."], "caution": "Some of these results are doubtful; see the notes after them.", "structure": {"cell": {"a": 5.054, "b": 5.426, "c": 5.232, "beta": 96.04}, "sites": [["Lu", "2e", 0, 0.231, 0.25], ["Ta", "2f", 0.5, 0.6968, 0.25], ["O", "4g", 0.2476, 0.0832, 0.595], ["O", "4g", 0.2669, 0.4328, -0.001]], "relaxed_in": "r²SCAN", "starting_structure": "a calculated one from the Materials Project"}, "values": {"barrier_eV": 2.59, "path_crosses_the_crystal": "along c", "hops_calculated_in_DFT": [{"between": "two Lu sites", "length_Å": 3.62, "direction": "along ⟨011⟩", "saddle_above_the_lowest_form_eV": 2.59}], "neighbours_of_the_moving_ion": {"at_the_limiting_saddle": "4 O at 2.00 to 2.12 Å", "nearest_other_atom_there": "O at 2.81 Å", "nearest_O_there_had_they_not_moved": "1.39 to 2.15 Å", "nearest_O_when_it_is_on_its_lattice_site": "8 at 2.23 to 2.54 Å"}, "size_correction_in_the_barrier_eV": 0.17, "by_the_learned_potential_alone": {"barrier_eV": 2.5, "energies_along_the_limiting_hop_without_size_correction_eV": [0.0, 0.34, 1.21, 2.06, 2.33, 2.08, 1.23, 0.33, 0.01], "limiting_hop_bows_by_Å": 0.8}}, "ground_state": {"method": "r²SCAN", "program": "dft", "energy_above_hull_meV_per_atom": 0, "magnetic_order": "none"}, "notes_on_the_results": {"notes": ["The supercell has 48 atoms and repeats every 8.8 Å, with the crystal's lattice held. The vacancy is made by removing Lu³⁺, against a uniform background charge, so no polaron goes with it. A real vacancy may take a lower charge than that.", "On the potential's vacancy and saddle, r²SCAN found forces of 0.24 eV/Å (rms). Relaxing them in r²SCAN moved atoms by up to 0.16 Å. That took 1 step for the vacancy and 1 step for the saddle.", "By the potential alone, on structures that it relaxed and with its size corrections, joining hops into one network in the ac plane takes 1.4 eV more than its own easiest path.", "No barrier is given for all three directions, since DFT didn't settle the saddle in 10 steps from the learned potential's structure.", "In the supercell the potential has 2.33 eV for the saddle that limits its own easiest path, and on the same structures, with no atom moved, a second potential, PET-OMat, has 2.15 eV.", "The search follows a limited number of forms and hops, and can miss a lower path. Of 7 candidate hops, 3 were followed to a saddle."]}, "run_times": {"this_property": ["The learned potential PET-MAD, relaxations and nudged elastic bands for a vacancy's hops (47 atoms, at least 3 paths, minima and saddles relaxed again with 287 atoms): 5.3 min on 16 vCPUs (AMD EPYC).", "The learned potential PET-MAD, finite-difference Hessian to precondition DFT's steps, 2 runs (47 atoms): 35 to 36 s each on 4 vCPUs (AMD EPYC).", "r²SCAN single point, 5 runs (47 atoms, 1 k-point, charged cell): 10 s each on 4 vCPUs (AMD EPYC), summing to 50 s.", "Together these used 93 vCPU-minutes."]}}